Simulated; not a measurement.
{"step": "Rh(hfac)* + H* → Rh* + Hhfac*", "abbreviations": {"Hhfac": "hexafluoroacetylacetone (enol), C5H2O2F6", "hfac": "hexafluoroacetylacetonate, C5HO2F6"}, "face": "Rh(211)", "about": "Part of a network of reactions for the thermal atomic layer deposition of Rh on itself. The slab was cut from the crystal at rev-vdW-DF2's lattice (a = 3.811 Å), and is 8.4 Å thick, with its lowest 50% of atoms held. It has (111) terraces three atoms wide, between (100) steps. In rev-vdW-DF2's tests of this slab with Cl, CO and an adatom, a finer k-mesh than the energies' moved an energy of adsorption by up to 0.02 eV (1.3%), a wider cell (where the site was the same) by 0.006 eV (0.4%), and more held layers by 0.03 eV (1.7%), where the percentages are of those energies' mean size. The clean slab has no moment in rev-vdW-DF2, but r²SCAN+rVV10 has a magnetic state that is 2 meV an atom lower, which isn't used.", "method": "Plane-wave PAW DFT in our DFT code. rev-vdW-DF2 made the structures and vibrations, from starts that learned potentials proposed, and r²SCAN+rVV10, optB88-vdW and RPBE are single points on those structures. optB88-vdW is close kin to rev-vdW-DF2, so their agreement shows little, and RPBE has no dispersion, so it binds large fragments too weakly. A star marks what is adsorbed. Each fragment is alone in its cell on a clean face, where a film that grows is crowded and rough. Energies are electronic, with no zero-point energy unless they say so. The slab is Rh120, with its lowest 60 atoms held, in a cell of 1.78 nm² by 25 Å, with a dipole correction. Its k-mesh is 2×2 shifted for structures and 2×2 shifted for energies, which are extrapolated from a Gaussian smearing of 0.2 eV. Each energy had a search for lower electronic states. rev-vdW-DF2's also tested for a magnet, and the other methods have spin only where it found one. Wavenumbers are with the slab held still, so by the reduced mass the stretch of a bond to one of its atoms is too low, by up to about half where that atom is much the lighter. Reactants and products are each at their lowest found, and apart, from runs that aren't among those timed here. Atoms count as bonded within 1.22 times the sum of their covalent radii plus 0.1 Å, and hollows of different stacking aren't told apart.", "search": "The learned potential PET-MAD began 64 scans, and refined the lowest, which it also tried at 24 other places. Another learned potential climbed from 32 copies of the lowest tops. DFT tried 3 of the lowest paths, and a lower one may exist. Moves between sites and conformers are taken to be faster than the step. One calculator jumped between all these structures, which is the likely cause of any warning on its trajectory's energy.", "known_errors": ["Against 15 barriers of small molecules on Ru, Rh, Ir and NiAl, derived from measurements (three are those of functionals that match molecular beams, one of them RPBE), the mean absolute error was 0.41 eV (46% of the mean size) in rev-vdW-DF2, 0.50 (55%) in r²SCAN+rVV10, 0.35 (39%) in optB88-vdW and 0.16 (18%) in RPBE. On average rev-vdW-DF2 put the 7 from the gas 0.56 eV (77%) too low, the 5 splittings on the surface 0.29 eV (31%) too low and the 3 recombinations 0.28 eV (22%) too high. In rev-vdW-DF2, 29 differences between them of over 0.2 eV (0.87 on average) were 58% off, and 86% had the right sign. So rev-vdW-DF2 missed our pass mark (0.2 eV and 25%, with differences under 50% off and 85% right in sign). RPBE met it. Trends between faces are barely tested. No measured case had a halogen, a precursor or a large ligand, or was on Mo or a silicide.", "In all 26 whole reactions that were checked against tabulated enthalpies (of metal halides, carbonyls and RuO₄), all four methods put the way from the gaseous precursor to the film too far uphill, by a mean 1.6 to 1.9 eV a molecule (47% to 57% of the mean size). Their spread doesn't show this error, and how it's shared among the steps is unknown.", "A random 162 steps were searched again on PET-MAD alone, about three times as hard and from another seed. In rev-vdW-DF2 its top was over 0.1 eV lower (about 14% of a typical barrier) in 24, and that much higher in 11. Only 10 of the lower ones were converged saddles that lead to the products, and those were at most 0.5 eV lower.", "As a test of the program alone, VASP made r²SCAN+rVV10 single points on the same structures for 1099 steps of smaller fragments without spin. Its barriers differed from our DFT code's by a mean 0.004 eV (0.6% of their mean size), and by at most 0.03."], "outcome": "The top is a saddle that was converged on DFT's forces, with a negative curvature along its mode. DFT relaxations from its two sides gave the structures before and after it. Those could stop at 0.05 eV/Å, so either may be a shelf and no true minimum. It's the highest point of a path of several stages, not all of which DFT followed.", "top_above_the_reactants_eV": {"rev-vdW-DF2": 1.03, "r²SCAN+rVV10": 1.16, "optB88-vdW": 1.04, "RPBE": 1.05, "range": "0.13 eV, 12% of their mean size (0.13 eV without RPBE)"}, "reaction_energy_eV": {"rev-vdW-DF2": 0.16, "r²SCAN+rVV10": 0.19, "optB88-vdW": 0.19, "RPBE": 0.21, "range": "0.05 eV, 27% of their mean size (0.03 eV without RPBE)", "signs": "agree"}, "rates": {"about": "By transition-state theory, at kT/h over the highest in free energy of the top and the two sides, with no tunnelling, diffusion or count of equivalent paths. Where two fragments meet, a constant is per site, and is to be multiplied by both coverages. The adsorbate's atoms vibrate harmonically on a rigid slab, with imaginary modes and those under 50 cm⁻¹ raised to that, which understates the entropy of what is loosely bound.", "°C": [200, 300, 400], "forward": {"rev-vdW-DF2_zero_point_change_to_the_top_eV": -0.08, "rev-vdW-DF2_prefactor_over_the_top_at_300_°C_per_s": "1.6e+13", "log10_rate_constant_per_s": {"rev-vdW-DF2": [3.0, 4.9, 6.2], "r²SCAN+rVV10": [1.7, 3.7, 5.2], "optB88-vdW": [2.9, 4.8, 6.1], "RPBE": [2.8, 4.7, 6.0], "range": [1.3, 1.2, 1.0], "range_without_RPBE": [1.3, 1.2, 1.0]}}, "backward": {"rev-vdW-DF2_zero_point_change_to_the_top_eV": -0.21, "rev-vdW-DF2_prefactor_over_the_top_at_300_°C_per_s": "3.3e+13", "log10_rate_constant_per_s": {"rev-vdW-DF2": [6.4, 7.8, 8.7], "r²SCAN+rVV10": [5.3, 6.8, 7.9], "optB88-vdW": [6.6, 7.9, 8.8], "RPBE": [6.7, 8.0, 8.9], "range": [1.4, 1.2, 1.0], "range_without_RPBE": [1.3, 1.1, 0.9]}}}, "in_rev-vdW-DF2": {"apart": {"Rh(hfac)*": "Rh to 5 Rh; O to 1 Rh; C to 1 Rh (×2)", "H*": "H to 2 Rh", "Rh*": "Rh to 5 Rh", "Hhfac*": "O to 1 Rh; C to 1 Rh (×3)"}, "along_the_path": {"before": {"eV_against_the_top_on_the_structures_mesh": -0.64, "parting_Rh1–O7_Å": 2.13, "forming_O2–H16_Å": 2.58, "bonded": "Rh to 5 Rh; O to 1 Rh; C to 1 Rh (×2); H to 3 Rh"}, "top": {"eV_against_the_top_on_the_structures_mesh": 0.0, "parting_Rh1–O7_Å": 2.07, "forming_O2–H16_Å": 1.41, "bonded": "Rh to 5 Rh; O to 1 Rh; C to 1 Rh (×2); H to 1 Rh"}, "after": {"eV_against_the_top_on_the_structures_mesh": -0.83, "parting_Rh1–O7_Å": 2.16, "forming_O2–H16_Å": 1.0, "bonded": "Rh to 5 Rh; O to 1 Rh; C to 1 Rh (×2)"}}, "at_the_top": {"bonds_to_the_slab_Å": {"Rh1–Rh(s)": [2.56, 2.57, 2.62, 2.65, 2.67], "O2–Rh(s)": [2.15], "C3–Rh(s)": [2.16], "C4–Rh(s)": [2.23], "H16–Rh(s)": [1.76]}, "own_bonds_Å": {"O2–C3": 1.36, "C3–C4": 1.45, "C4–C6": 1.44, "Rh1–O7": 2.07, "C6–O7": 1.27, "C6–C8": 1.54, "C8–F9": 1.36, "C8–F10": 1.35, "C8–F11": 1.36, "C3–C12": 1.53, "C12–F13": 1.35, "C12–F14": 1.36, "C12–F15": 1.36}, "bader_charge_e": -0.5, "bader_charges_e": {"Rh1": 0.24, "O2": -0.95, "C3": 0.53, "C4": -0.09, "C6": 0.82, "O7": -1.08, "C8": 1.75, "F9": -0.64, "F10": -0.64, "F11": -0.61, "C12": 1.75, "F13": -0.64, "F14": -0.63, "F15": -0.61}, "work_function_eV": {"clean": 5.14, "with_it": 5.43}, "d_band_centre_of_the_bonded_atoms_when_clean_eV": -1.72, "largest_move_of_a_slab_atom_Å": 0.15, "wavenumbers_cm-1": "996i 35 42 43 48 53 57 92 104 121 126 148 179 205 219 253 290 298 341 348 362 418 433 479 503 544 556 612 633 666 710 753 790 814 861 948 1007 1056 1062 1073 1106 1110 1171 1222 1263 1406 1416 3064", "structure_Å": "Rh1 0.00 0.00 0.78; O2 3.75 -0.12 1.94; C3 4.11 1.18 2.06; C4 3.14 2.25 2.19; H5 3.52 3.19 2.60; C6 1.72 2.09 2.31; O7 1.06 1.01 2.25; C8 0.92 3.31 2.83; F9 1.54 4.49 2.63; F10 -0.30 3.38 2.26; F11 0.74 3.17 4.17; C12 5.42 1.35 2.83; F13 6.39 0.54 2.36; F14 5.88 2.63 2.77; F15 5.24 1.05 4.14; H16 2.75 -0.10 0.95; Rh(s) -0.18 1.32 -1.39; Rh(s) 0.36 -1.38 -1.36; Rh(s) 2.20 0.36 -0.66; Rh(s) -2.36 0.83 0.03; Rh(s) -1.83 -1.80 0.04; Rh(s) 4.65 -0.51 0.02; Rh(s) 4.03 2.17 0.14"}}, "notes": ["Whatever has over nine atoms other than H is in a wider cell than the rest. Each energy is taken against its own cell's clean slab."], "run_times": ["a search for a fragment's poses with the learned potential PET-MAD (135 atoms): 1,429 s on 16 vCPUs (AMD EPYC).", "a search for a step's saddles with the learned potential PET-MAD (136 atoms): 9,548 s on 16 vCPUs (Intel Xeon).", "rev-vdW-DF2 search for a saddle and its ends in our DFT code, with the learned potential PET-MAD choosing the steps, 2 runs (136 atoms): 4,021 to 5,015 s each on 16 vCPUs (AMD EPYC, Intel Xeon).", "rev-vdW-DF2 relaxation of a slab in our DFT code (120 atoms): 124 s on 16 vCPUs (AMD EPYC).", "rev-vdW-DF2 single point on a slab in our DFT code, with a search for lower electronic states, 3 runs (120 to 136 atoms): 351 to 1,628 s each on 16 vCPUs (Intel Xeon).", "r²SCAN+rVV10 single point on a slab in our DFT code, with a search for lower electronic states, 2 runs (120 to 136 atoms): 295 to 375 s each on 16 vCPUs (AMD EPYC).", "optB88-vdW single point on a slab in our DFT code, with a search for lower electronic states, 2 runs (120 to 136 atoms): 85 to 249 s each on 16 vCPUs (AMD EPYC, Intel Xeon).", "RPBE single point on a slab in our DFT code, with a search for lower electronic states, 2 runs (120 to 136 atoms): 141 to 174 s each on 16 vCPUs (Intel Xeon).", "searches for saddles and their ends with a learned potential, and not DFT (136 atoms): 20 s on one shared H100.", "rev-vdW-DF2 force constants of an adsorbate by finite differences in our DFT code, 3 runs (136 atoms): 1,556 to 4,648 s each on 16 vCPUs (AMD EPYC, Intel Xeon)."]}